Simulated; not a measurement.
{"formula": "PaI3", "space_group": "P6_3/mcm", "property": "a calculation that gave no result", "of": {"calculation": "relaxation and ground state"}, "method": {"name": "r²SCAN+rVV10", "program": "dft"}, "structure": {"cell": {"a": 8.235, "c": 7.127}, "sites": [["Pa", "2b", 0, 0, 0], ["I", "6g", 0.3086, 0, 0.25]], "relaxed_in": null, "starting_structure": "a calculated one from the Alexandria database"}, "notes_on_the_results": {"notes": ["The electrons settled in another state when the bands were calculated."]}, "run_times": {"relaxation_and_ground_state": ["The learned potential PET-MAD, first guess at the structure, which DFT may not use (8 atoms): 14 s on 4 vCPUs (AMD EPYC).", "r²SCAN+rVV10 single point, 6 runs (spin-polarised): from 74 s (8 atoms, 4×4×4 k-mesh, light settings) to 3.4 min (16 atoms, 32 k-points, light settings) on 4 vCPUs (Intel Xeon), summing to 14 min.", "r²SCAN+rVV10 single point (16 atoms, 32 k-points, spin-polarised, light settings): 56 s on 16 vCPUs (AMD EPYC).", "r²SCAN+rVV10 relaxation, 4 runs (spin-polarised): from 34 s (8 atoms, 5×5×5 k-mesh, 5 steps) to 7.7 min (16 atoms, 36 k-points, 3 steps) on 16 vCPUs, summing to 17 min.", "r²SCAN+rVV10 relaxation (16 atoms, 75 k-points, spin-polarised, 2 steps): 4.6 min on 32 vCPUs (Intel Xeon).", "r²SCAN+rVV10 single point, 3 runs (8 atoms, 4×4×4 k-mesh, light settings): from 13 s to 33 s (spin-polarised) on 4 vCPUs (Intel Xeon), summing to 67 s.", "r²SCAN+rVV10 single point, 5 runs (spin-polarised, light settings): from 13 s (16 atoms, 32 k-points) to 33 s (32 atoms, 16 k-points) on 16 vCPUs, summing to 1.8 min.", "r²SCAN+rVV10 relaxation, 3 runs (16 atoms, spin-polarised): from 25 s (75 k-points, 2 steps) to 48 s (36 k-points, 6 steps) on 16 vCPUs, summing to 1.7 min.", "r²SCAN+rVV10 single point with band energies, 5 runs (8 atoms, 5×5×5 k-mesh, bands at 57 k-points, spin-polarised): 43 to 76 s each on 16 vCPUs, summing to 5.2 min.", "Together these used 11 vCPU-hours."]}}